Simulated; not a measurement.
{"guest": "S", "face": "tetragonal MoSi₂(110)", "about": "S on the face and between the atoms under it. That bears on whether it gathers at the face of a growing film of MoSi2, or is buried in it. The face was cut from the crystal with a = 3.22, c = 7.87 Å, with Mo and Si outermost.", "coverage": "1 S atom in the cell, or 1.9 on each nm²", "method": "Plane-wave PAW DFT in VASP 6.6.1, with its usual datasets at 450 eV. rev-vdW-DF2 made the structures, from the proposals of the learned potential PET-MAD. RPBE, BEEF-vdW and r²SCAN+rVV10 are single points on those, with all lengths scaled to each one's own lattice. The face is an ideal one, in a small cell with no other defect, and energies are electronic unless they say otherwise. The slab is Mo18Si36, 11.4 Å thick with its lowest 18 atoms held, in a cell of 0.54 nm² by 24.9 Å. Its k-mesh is 3×3 for structures and 5×5 for energies, which are extrapolated from a Gaussian smearing of 0.2 eV, and have a dipole correction. The slab's runs have no spin, and each state was tested for a magnet from one start in rev-vdW-DF2. Against rev-vdW-DF2's, lengths are +0.5% in RPBE, +0.0% in BEEF-vdW, -0.5% in r²SCAN+rVV10. A depth is measured from the surface that a ball of radius 4 Å traces as it rolls over the film's nuclei. An atom is on the face where that is negative, shallow down to 2.15 Å, and deep from there to 4.3 Å.", "search": "PET-MAD relaxed 89 starts of the atom, on the face and under it, and found 4 minima that leave the other atoms on their sites. DFT relaxed the lowest few of each zone, and also started in up to three shallow holes where PET-MAD has no minimum. A zone's state is the lowest that ended there. Any structure in which whole planes of the film had slid was set aside, even if lower, since these values are for the unfaulted film.", "known_errors": ["Our check against measurements, mostly quoted ones, had only lone atoms in pure metals, with no halogen and only two on a lattice site. It added the interstitials' zero-point energies. For the deepest H's energy against the enthalpy of solution in the bulk, in 14 cases (H), rev-vdW-DF2 was off by a mean 0.11 eV (24% of their mean size), and by 21% in the changes between them, which met our mark. The first figure is 42% in RPBE, 52% in BEEF-vdW and 23% in r²SCAN+rVV10. For the face's state against the deepest, beside the enthalpy of segregation, in 15 cases (C, S, Si and H), rev-vdW-DF2 was off by a mean 0.29 eV (23% of their mean size), and by 56% in the changes between them, which missed our mark. The first figure is 25% in RPBE, 25% in BEEF-vdW and 30% in r²SCAN+rVV10. Those on a lattice site were off by 0.70 eV (50%) and 0.75 eV (79%), against measurements that we had marked beforehand as weak.", "In random samples, the differences between a case's states and tops moved by a mean 0.01 eV (1% of their mean size) and at most 0.10 eV, in 174 cases, with two more k-points each way in rev-vdW-DF2. Lone atoms' formation energies then moved by a mean 0.01 eV (1% of their mean size) and at most 0.14 eV, in 171 cases. The Bader charges' grid wasn't tested.", "Our DFT code, a second code with its own datasets, differed on the energies between states and tops by a mean 0.02 eV (1% of their mean size) and at most 0.14 eV, in 122 cases, and in r²SCAN+rVV10 by a mean 0.02 eV (1% of their mean size) and at most 0.15 eV, in 122 cases. It didn't repeat the formation energies.", "On lattice sites, a larger slab moved those differences in rev-vdW-DF2 by a mean 0.11 eV (13% of their mean size) and at most 0.53 eV, in 18 cases, and the formation energies by a mean 0.09 eV (5% of their mean size) and at most 0.59 eV, in 20 cases.", "Between the atoms, a larger slab moved those differences in rev-vdW-DF2 by a mean 0.08 eV (4% of their mean size) and at most 0.37 eV, in 9 cases, and the formation energies by a mean 0.05 eV (4% of their mean size) and at most 0.20 eV, in 9 cases.", "With three times the starts, on the same potential, 1 of 119 states and 1 of 15 tops were new or over 0.05 eV lower."], "states": {"on the face": {"formation_energy_eV": {"from": "H2S less H2, in the gas", "rev-vdW-DF2": -2.1, "RPBE": -1.62, "BEEF-vdW": -2.0, "r²SCAN+rVV10": -2.14, "range": "0.52 eV, 26% of their mean size", "signs": "agree"}, "in_rev-vdW-DF2": {"depth_Å": -2.0, "height_over_the_clean_face's_outermost_atoms_Å": 1.66, "nearest_neighbours_Å": {"Si": [2.24, 2.24]}, "bader_charge_e": -1.1, "largest_move_of_a_film_atom_Å": 0.16, "strain_energy_of_the_film_without_its_guests_on_the_structures_mesh_eV": 0.21, "wavenumbers_cm-1": "91 203 330", "it_and_its_neighbours_Å": "S 0.00 0.00 1.66; Si -0.71 1.22 -0.08; Si 0.70 -1.23 -0.08"}}, "shallow": "No minimum was found that leaves the other atoms on their sites. DFT's starts there ended 3 with one of the film's atoms moved by over 1.5 Å. The lowest structure at that depth, with one of the film's atoms moved by over 1.5 Å, lies +1.90 eV from the state on the face, in rev-vdW-DF2 on the structures' mesh.", "deep": "No minimum was found that leaves the other atoms on their sites. DFT's starts there ended 2 with one of the film's atoms moved by over 1.5 Å."}, "run_times": ["rev-vdW-DF2 single points on a crystal at several volumes in VASP (3 atoms): 444 s on 16 vCPUs (AMD EPYC).", "RPBE single points on a crystal at several volumes in VASP (3 atoms): 72 s on 16 vCPUs (AMD EPYC).", "BEEF-vdW single points on a crystal at several volumes in VASP (3 atoms): 454 s on 16 vCPUs (AMD EPYC).", "r²SCAN+rVV10 single points on a crystal at several volumes in VASP (3 atoms): 568 s on 16 vCPUs (AMD EPYC).", "a search with the learned potential PET-MAD, 3 runs (54 to 55 atoms): 25 to 252 s each on 16 vCPUs (AMD EPYC).", "rev-vdW-DF2 relaxation of a slab in VASP, with the learned potential PET-MAD choosing the steps, 8 runs (54 to 55 atoms): 353 to 2,127 s each on 16 vCPUs (AMD EPYC, Intel Xeon).", "rev-vdW-DF2 single point on a slab in VASP, with Bader's charges by critic2, 2 runs (54 to 55 atoms): 416 to 752 s each on 16 vCPUs (AMD EPYC).", "RPBE, BEEF-vdW and r²SCAN+rVV10 single points on a slab in VASP, 2 runs (54 to 55 atoms): 2,159 to 3,184 s each on 16 vCPUs (AMD EPYC, Intel Xeon).", "rev-vdW-DF2 test for spin in VASP (54 atoms): 5,185 s on 16 vCPUs (AMD EPYC).", "rev-vdW-DF2 test for spin, force constants of a guest, and single point without it in VASP (55 atoms): 4,983 s on 16 vCPUs (Intel Xeon).", "rev-vdW-DF2 relaxation of a molecule, and its single points in four functionals, in VASP, 2 runs (2 to 3 atoms): 132 to 206 s each on 16 vCPUs (AMD EPYC)."]}